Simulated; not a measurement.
{"formula": "In3GaO6", "space_group": "R-3", "property": "point defect", "of": {"defect": "F on O's site", "site": ["O", "18f", 0.0241, 0.2036, 0.4026]}, "method": {"name": "r²SCAN supercell at one k-point, searched from several starting structures in PBEsol, corrected for its size, and set against HSE06's band edges", "program": "VASP 6.6.1, with our DFT code for the band edges and the permittivity, and pydefect 0.10.1 for the correction", "known_error": "Twenty donors' levels were 0.15 eV from measured ones on average, but the seven deeper than 0.1 eV were 0.4 off and the worst 1.4; formation energies were 0.5 eV off for Schottky and Frenkel pairs, nearly all in halides, and a like calculation of neutral oxygen vacancies was 0.8 eV off."}, "notes": ["Charges from +1 to −1 were calculated, in a supercell of 80 atoms whose images lie 10.6 Å apart. There, at one mean-value k-point, away from Γ, VASP relaxed nine defect structures with PBEsol, and then, with r²SCAN, the best at each charge that the defect held. A relaxation stops, often at its first step in the second functional, once it is predicted to gain under 4 meV more in the first or 8 meV in the second, and that gain is counted. One that runs out of steps may have up to 50 meV left. The size correction (after Kumagai and Oba) uses a static permittivity of 10.4 to 11.8 by axis. Of two sites it is on the one that is lowest at a charge of +1, by 0.11 eV in PBEsol. Its other charges were started only there, and on another site its levels may differ.", "The remaining notes are on the crystal's structure and ground state.", "The gap of an oxide of Zn, Cd, In or tetravalent Sn in r²SCAN is often half the real one."], "caution": "Some of these results are doubtful; see the notes after them.", "structure": {"cell": {"a": 8.94, "c": 10.578}, "sites": [["In", "18f", 0.0426, 0.2667, 0.2067], ["Ga", "3a", 0, 0, 0], ["Ga", "3b", 0, 0, 0.5], ["O", "18f", 0.0241, 0.2036, 0.4026], ["O", "18f", 0.0268, 0.185, 0.883]], "relaxed_in": "r²SCAN", "starting_structure": "a calculated one from the Alexandria database"}, "values": {"host_band_gap_eV": 3.0, "stable_charges": [1, 0], "transition_levels": [{"charges": "+1/0", "above_valence_band_eV": 2.97, "below_conduction_band_eV": 0.02, "kind": "shallow donor"}], "formation_energy_with_fermi_level_at_valence_band_top_eV": {"+1": -2.96, "0": 0.01}, "formation_energy_with_fermi_level_in_mid_gap_eV": -1.47, "growth_for_these_energies": {"favours_the_defect": "most", "chemical_potentials_from_elements_at_0_K_eV": {"F": -3.82, "O": -3.07}, "in_equilibrium_with": ["the phases into which the crystal would decompose, in its place", "solid InGaO₃ from the Materials Project", "solid InO from Alexandria", "solid InOF from the Materials Project"]}}, "ground_state": {"method": "r²SCAN", "program": "our DFT code", "energy_above_hull_meV_per_atom": 20, "magnetic_order": "none"}, "notes_on_the_results": {"notes": ["Aligned by the mean electrostatic potential, HSE06's valence-band top lies 0.74 eV below r²SCAN's, and its conduction-band bottom 0.22 eV above r²SCAN's, whose gap is 2.03 eV with the supercell's settings. Unless it is said below, a deep level stays put while those edges move, so its depth changes by that edge's shift.", "The level (+1/0) is shallow: no deeper state of its electron was found by a search that began in PBEsol, and a hydrogen-like model with a calculated band mass of 0.22 free-electron masses binds it by roughly 0.023 eV.", "At a charge of +1, it has 1 Ga at 2.16 Å and 3 In at 2.22 to 2.44 Å, where O had 1 Ga at 2.01 Å and 3 In at 2.13 to 2.25 Å.", "These energies put the crystal 20 meV per atom above its competing phases of other formulas, which is within the functional's error, so it is taken as level with them, which narrows the chemical potentials' range or fixes them.", "At a charge of −1 the extra electrons spread widely from each of the search's usual starting structures that settled in PBEsol, whose conduction band lies too low. So four distorted starting structures were relaxed again at a k-point where that band lies 1.37 eV higher. None gave a settled structure with those electrons localised in the gap. A DX centre isn't ruled out.", "F₂ and O₂ are taken as no richer than at 1000 K and 1 bar, and all else is at 0 K. With the Fermi level less than 2.96 eV above the valence-band top its energy is below zero, so it would form until it had pushed the Fermi level back.", "Only the nearest neighbours are listed, so longer bonds may be left out. HSE06 often makes so wide a gap too narrow, by a few tenths of an eV or, in the widest, by over 2 eV, so levels may lie further from one edge or both than is given, and one just inside the true gap may be missed. The edges' error also passes into the formation energies of charged states, and of those with a shallow or localised carrier."]}, "run_times": {"this_property": ["Our DFT code, r²SCAN single point (20 atoms, 54 k-points): 14 s on 4 vCPUs (Intel Xeon).", "Our DFT code, HSE06 single point with band energies (20 atoms, 54 k-points, bands at 2 k-points): 84 s on 16 vCPUs (AMD EPYC).", "Our DFT code, r²SCAN single point with band energies (20 atoms, 81 k-points, bands at 4 k-points): 14 s on 4 vCPUs (AMD EPYC).", "Our DFT code, r²SCAN DFPT Γ-point phonons, permittivity and Born charges with their ground state (20 atoms, 54 k-points, further k-points of its own for the field's response): 79 s on 16 vCPUs (AMD EPYC).", "pydefect, finite-size charge corrections, 8 runs: 2 to 3 s each on 4 vCPUs (AMD EPYC), summing to 21 s.", "Its runs, timed or not, include those on the perfect crystal, and any on an element, but not those behind its hull of competing phases."]}}